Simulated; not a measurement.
{"formula": "Zr2Ti2GaC3", "space_group": "P6_3/mmc", "property": "electric field gradients and quadrupole couplings", "method": {"name": "r²SCAN", "program": "dft", "known_error": "In our tests on 74 crystals, 83 quadrupole couplings of various elements lay typically 10% from the measured ones, and within 25% four times in five, though small ones can be far off."}, "notes": ["The gradients are for atoms at rest. Vzz is the tensor's principal value of largest size. A coupling is the size of eQVzz/h, for the isotope's tabulated quadrupole moment Q (Stone, IAEA, INDC(NDS)-0833, 2021). A site's number counts its element's sites in the structure's order."], "caution": "Some of these results are doubtful; see the notes after them.", "structure": {"cell": {"a": 3.23, "c": 23.997}, "sites": [["Zr", "4f", "1/3", "2/3", 0.0557], ["Ti", "4e", 0, 0, 0.1609], ["Ga", "2c", "1/3", "2/3", 0.25], ["C", "2a", 0, 0, 0], ["C", "4f", "1/3", "2/3", 0.6186]], "relaxed_in": "r²SCAN", "starting_structure": "a calculated one, made by putting other elements into a structure from the Materials Project or the Crystallography Open Database and relaxing it with the learned potential PET-OMat"}, "values": {"sites": {"Zr": {"Vzz_1e21_V_per_m2": -0.3, "asymmetry": 0.0, "isotope": "91Zr", "quadrupole_coupling_size_MHz": 1.28, "highest_NQR_line_MHz": 0.385}, "Ti": {"Vzz_1e21_V_per_m2": 1.83, "asymmetry": 0.0, "isotope": "49Ti", "quadrupole_coupling_size_MHz": 11.0, "highest_NQR_line_MHz": 2.35}, "Ga": {"Vzz_1e21_V_per_m2": -15.4, "asymmetry": 0.0, "Vzz_axis": "along c", "isotope": "69Ga", "quadrupole_coupling_size_MHz": 63.5, "highest_NQR_line_MHz": 31.8}, "C1": {"Vzz_1e21_V_per_m2": 0.62, "asymmetry": 0.0}, "C2": {"Vzz_1e21_V_per_m2": 0.4, "asymmetry": 0.0}}}, "ground_state": {"method": "r²SCAN", "program": "dft", "energy_above_hull_meV_per_atom": 42, "magnetic_order": "none"}, "notes_on_the_results": {"notes": ["By Löwdin's projections, Ga's p orbital along the axis of Vzz holds 1.05 electrons, and the two across it 0.65 each on average. These counts move charge from anions to cations, so they compare only between sites with like neighbours, and to about 0.03 electron. In our tests such counts followed large changes of a gradient, but not always those of about 10%.", "At Zr, Ti, C1 and C2, a coarser mesh of k-points may change the gradient by up to a quarter, or by 0.04 × 10²¹ V/m² where it is small."]}, "run_times": {"this_property": ["r²SCAN single point with electric field gradients, 2 runs (16 atoms): 15 s (1,200 k-points) and 15 s (675 k-points) on 16 vCPUs (Intel Xeon).", "r²SCAN single point (16 atoms, 675 k-points): 20 s on 16 vCPUs (Intel Xeon).", "Together these used 13 vCPU-minutes."]}}